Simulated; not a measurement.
{"formula": "AgZn2AlSe4", "space_group": "I-42m", "property": "point defect", "of": {"defect": "N on Se's site"}, "method": {"name": "r²SCAN supercell at one k-point, searched from several starting structures in PBEsol, corrected for its size, and set against HSE06's band edges", "program": "VASP 6.6.1, with our DFT code for the band edges and the permittivity, and pydefect 0.10.1 for the correction", "known_error": "Twenty-four acceptors' levels were 0.26 eV from measured ones on average, and mostly too deep, and localised holes were up to 0.8 eV too deep; formation energies were 0.5 eV off for Schottky and Frenkel pairs, nearly all in halides, and a like calculation of neutral oxygen vacancies was 0.8 eV off."}, "notes": ["Charges from +1 to −1 were calculated, in a supercell of 48 atoms whose images lie 10.8 Å apart. There, at one mean-value k-point, away from Γ, VASP relaxed ten defect structures with PBEsol, and then, with r²SCAN, the best at each charge that the defect held. A relaxation stops, often at its first step in the second functional, once it is predicted to gain under 4 meV more in the first or 8 meV in the second, and that gain is counted. One that runs out of steps may have up to 50 meV left. The size correction (after Kumagai and Oba) uses a static permittivity of 9.0 to 9.3 by axis.", "N₂ is taken as no richer than at 1000 K and 1 bar, and all else is at 0 K.", "Only the nearest neighbours are listed, so longer bonds may be left out.", "The remaining notes are on the crystal's structure and ground state.", "r²SCAN puts Cu's and Ag's filled d levels too high, so such a compound's gap is typically 0.6 to 1.1 eV too narrow, and can close."], "caution": "Some of these results are doubtful; see the notes after them.", "structure": {"cell": {"a": 5.813, "c": 11.202}, "sites": [["Ag", "2a", 0, 0, 0], ["Zn", "4d", 0, 0.5, 0.25], ["Al", "2b", 0, 0, 0.5], ["Se", "8i", 0.2328, 0.2328, 0.3714]], "relaxed_in": "r²SCAN", "starting_structure": "a calculated one, made by putting other elements into a structure from the Materials Project or the Crystallography Open Database and relaxing it with the learned potential PET-OMat"}, "values": {"host_band_gap_eV": 2.21, "stable_charges": [0, -1], "further_charges_may_be_stable": true, "transition_levels": [{"charges": "0/-1", "above_valence_band_eV": 0.37, "below_conduction_band_eV": 1.84, "kind": "hole localised at the defect"}], "formation_energy_with_fermi_level_at_valence_band_top_eV": {"+1": 3.85, "0": 3.4, "-1": 3.77}, "formation_energy_with_fermi_level_in_mid_gap_eV": 2.66, "growth_for_these_energies": {"favours_the_defect": "most", "chemical_potentials_from_elements_at_0_K_eV": {"N": -1.03, "Se": -0.34}, "in_equilibrium_with": ["the phases into which the crystal would decompose, in its place", "N₂ gas at 1000 K and 1 bar", "solid AgAlSe₂ from the Materials Project", "solid AlN from the Materials Project", "solid Ag₉AlSe₆ from the Materials Project"]}, "unpaired_electrons": {"0": 1, "-1": 0}}, "ground_state": {"method": "r²SCAN", "program": "our DFT code", "energy_above_hull_meV_per_atom": 10, "magnetic_order": "none"}, "notes_on_the_results": {"notes": ["Aligned by the mean electrostatic potential, HSE06's valence-band top lies 0.39 eV below r²SCAN's, and its conduction-band bottom 0.17 eV above r²SCAN's, whose gap is 1.66 eV with the supercell's settings. Unless it is said below, a deep level stays put while those edges move, so its depth changes by that edge's shift.", "At the level (0/−1) the hole is localised on and around one Ag (one with 1 N and 3 Se neighbours). Its energy is taken from the orbital that it empties, in the distorted cell with that orbital filled, since r²SCAN would spread it out, and moves with the valence-band top from r²SCAN to HSE06. In our tests holes that spread this far over their neighbours came out 0.2 to 0.3 eV too deep in a cell of the usual size. It isn't known whether the defect can turn positive, since no starting structure put a second hole into the first one's distortion.", "At a charge of −1, it has 1 Al at 1.82 Å, 2 Zn at 1.96 Å and 1 Ag at 2.27 Å, where Se had 1 Al at 2.40 Å, 2 Zn at 2.47 Å and 1 Ag at 2.63 Å. At a charge of 0 the defect has the localised hole. 34% of its orbital is on one Ag, with 18% on one N and 14% in all on two Se nearby. The Ag's bond to N, of 2.27 Å, shortens by 0.04 Å, and its 3 bonds to Se, of 2.73 to 2.80 Å, change by between −0.15 and +0.06 Å. The Ag moves 0.24 Å relative to those neighbours.", "At a charge of +1 it or the atoms near it can rearrange, but the best such structure that was found misses being stable by 0.45 eV where it comes nearest: it has 1 Al at 1.90 Å, 1 Se at 2.03 Å and 2 Zn at 2.09 Å, where Se had 1 Al at 2.40 Å, 2 Zn at 2.47 Å and 1 Ag at 2.63 Å (of which 1 Ag is now 4.09 Å away), and lies 1.0 Å off the site, and one Se atom has moved 0.9 Å towards the defect's site.", "These energies put the crystal 10 meV per atom above its competing phases of other formulas, which is within the functional's error, so it is taken as level with them, which narrows the chemical potentials' range or fixes them.", "The following capture's numbers are only for information, and aren't settled, since the carrier is loosely trapped, and in GaN such a one's emission came out 0.8 eV too low. At a charge of 0 the defect can capture an electron from the conduction-band bottom, which frees 1.84 eV. The atoms then move, by 3.3 amu^½ Å in mass-weighted distance, and give 0.23 eV to phonons, so the emission peaks at 1.61 eV. Of that relaxation, 0.09 eV is the correction for the cell's size, mostly for the ions' polarisation beyond it. The motion and its forces are only those within the cell. By the forces that set off that motion, the phonons' mean energy is 35 meV, and so the Huang–Rhys factor is 6.4. That makes the band 0.21 eV wide at half its height in the cold, and 0.27 eV at 300 K. The two states' parabolas cross 2.9 eV up, which is the classical barrier to capture without light. Any error in HSE06's gap passes into these energies."]}, "run_times": {"this_property": ["Our DFT code, r²SCAN single point (8 atoms, 75 k-points): 8 s on 4 vCPUs (Intel Xeon Platinum 8488C).", "Our DFT code, HSE06 single point with band energies (8 atoms, 75 k-points, bands at 3 k-points): 44 s on 16 vCPUs (Intel Xeon).", "Our DFT code, r²SCAN single point with band energies (8 atoms, 5×5×5 k-mesh, bands at 4 k-points): 10 s on 4 vCPUs (Intel Xeon).", "Our DFT code, r²SCAN DFPT Γ-point phonons, permittivity and Born charges with their ground state (8 atoms, 75 k-points, 7×7×7 k-mesh for the density and further k-points of its own for the field's response): 45 s on 16 vCPUs (AMD EPYC).", "pydefect, finite-size charge corrections, 13 runs: 2 s each on 4 vCPUs (AMD EPYC), summing to 26 s.", "Its runs, timed or not, include those on the perfect crystal, and any on an element, but not those behind its hull of competing phases."]}}